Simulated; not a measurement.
{"formula": "Y3ONSe2", "space_group": "C2/m", "property": "elastic stiffness", "method": {"name": "r²SCAN, from the stresses under strains of about 1% with the atoms relaxed, at 0 K", "program": "dft", "known_error": "In our tests of r²SCAN on semiconductors and insulators without moments, the bulk modulus was typically 6% from the measured one (167 crystals), and the shear modulus 4%, mostly too high (57)."}, "notes": ["The constants are the independent ones, in Voigt's notation, with x along a and y in the plane of a and b.", "The first three moduli are a polycrystal's, as Hill's means of Reuss's and Voigt's bounds, and they give the sound speeds and the Debye temperature. The hydrostatic bulk modulus is a single crystal's, in the limit of zero pressure. The minimum conductivity is Cahill's estimate of what vibrations alone would carry in the same solid fully disordered, at high temperature, and isn't the crystal's.", "An elastically stable crystal can still have unstable vibrations.", "The remaining notes are on the crystal's structure and ground state.", "The gap in r²SCAN is typically 20 to 30% too narrow, by our tests."], "structure": {"cell": {"a": 15.497, "b": 3.902, "c": 9.721, "beta": 98.17}, "sites": [["Y", "4i", 0.0478, 0, 0.2573], ["Y", "4i", 0.1939, 0, 0.6751], ["Y", "4i", 0.393, 0, 0.0564], ["O", "4i", 0.4622, 0, 0.8627], ["N", "4i", 0.0948, 0, 0.8103], ["Se", "4i", 0.2145, 0, 0.1495], ["Se", "4i", 0.3695, 0, 0.5301]], "relaxed_in": "r²SCAN", "starting_structure": "a calculated one, made by putting other elements into a structure from the Materials Project or the Crystallography Open Database and relaxing it with the learned potential PET-OMat"}, "values": {"bulk_modulus_GPa": 79.9, "shear_modulus_GPa": 46.0, "young_modulus_GPa": 116, "poisson_ratio": 0.26, "elastically_stable": true, "elastic_constants_GPa": {"C11": 150, "C12": 46.2, "C13": 40.1, "C22": 167, "C23": 59.3, "C33": 143, "C44": 55.1, "C55": 29.8, "C66": 53.4, "C15": 10.5, "C25": 6.3, "C35": 21.1, "C46": 6.2}, "density_g_per_cm3": 5.19, "hydrostatic_bulk_modulus_GPa": 76.4, "bulk_modulus_bounds_GPa": [76.4, 83.3], "shear_modulus_bounds_GPa": [43.4, 48.5], "universal_anisotropy_index": 0.68, "bulk_over_shear_modulus": 1.74, "young_moduli_along_x_y_z_GPa": [131, 135, 107], "linear_compressibilities_along_x_y_z_per_TPa": [4.76, 3.03, 5.31], "longitudinal_sound_speed_km_per_s": 5.22, "transverse_sound_speed_km_per_s": 2.98, "mean_sound_speed_km_per_s": 3.31, "debye_temperature_K": 358, "minimum_lattice_thermal_conductivity_W_per_m_K": 0.82}, "ground_state": {"method": "r²SCAN", "program": "dft", "energy_above_hull_meV_per_atom": 2, "magnetic_order": "none"}, "run_times": {"this_property": ["r²SCAN relaxation in a fixed cell for the elastic constants, 9 runs (14 atoms, 81 k-points): from 11 s (3 steps) to 34 s (5 steps) on 16 vCPUs (AMD EPYC), summing to 3.5 min."]}}